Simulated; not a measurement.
{"formula": "Ac2MgSnS6", "space_group": "P2_1/c", "property": "orbital make-up of the electronic states", "method": {"name": "r²SCAN, with Löwdin's projections of the states", "program": "our DFT code", "known_error": "In our tests on 61 crystals, our DFT code and VASP agreed within 0.05 eV on a centre and 1 point on a share nine times in ten, but another choice of orbitals often changes a share by 10 to 60% of itself, and typically moves a centre by 0.1 eV, or by 0.3 for an early metal's d and 0.7 for a metal's p."}, "notes": ["Our DFT code projects the states on free atoms' orbitals, made orthogonal by Löwdin's method, and our own script averages over energy, so counts and shares are approximate.", "A shell's centre is the mean energy of the middle 80% of its filled states, over all its element's atoms, and its marks are the means around their 10% and 90% points. Its count includes its share of the bonds, so a formally empty shell has one too.", "Energies are from the valence-band top, and states are counted down to −12 eV, or −17 for Ac 6d, Sn 5s, Sn 5p and S 3p. A shell may have gaps between its marks, so its centre is a mean and needn't be a level. Weight in a distant band can pull a mark far out, and the centre too.", "The shares of the highest filled and the lowest empty state are means over any states that are degenerate with them. Those within 0.3 eV can differ, since a flatter band nearby can outweigh that state.", "The rest of the states lies in shells that aren't named, such as most elements' outer s, or in no orbital, as between the atoms. Most metals' empty p shells aren't projected on, so their neighbours' counts and shares take in part of that weight.", "The d shell of Ac is wide enough to take in part of the neighbours' states, so its weight in the filled states can be too high.", "The f shell of Ac is empty in the free atom, so its count is mixed in from other states, and its weight in the filled states depends much on the projection.", "r²SCAN puts the empty f levels of Ac too low, so their share of the lowest empty states can be too high.", "These states are calculated without spin–orbit coupling, which would split Sn 5p.", "The remaining notes are on the crystal's structure and ground state.", "The gap in r²SCAN is typically 20 to 30% too narrow, by our tests."], "values": {"filled_shells": {"Ac 6d": {"electrons_per_atom": 1.7, "centre_eV": null, "lower_mark_eV": null, "upper_mark_eV": -0.8}, "Ac 5f": {"electrons_per_atom": 0.5, "centre_eV": -3.07, "lower_mark_eV": -11.3, "upper_mark_eV": -0.5}, "Sn 5s": {"electrons_per_atom": 1.1, "centre_eV": -7.86, "lower_mark_eV": -12.8, "upper_mark_eV": -5.0}, "Sn 5p": {"electrons_per_atom": 1.9, "centre_eV": null, "lower_mark_eV": null, "upper_mark_eV": -2.2}, "S 3p": {"electrons_per_atom": 4.8, "centre_eV": -1.7, "lower_mark_eV": -4.1, "upper_mark_eV": -0.4}}, "shares_within_0.3_eV_of_the_valence_band_top_percent": {"S 3p": 92, "Ac 5f": 2, "Ac 6d": 2, "the rest": 3}, "shares_within_0.3_eV_of_the_conduction_band_bottom_percent": {"S 3p": 40, "Sn 5s": 35, "Ac 6d": 9, "Ac 5f": 3, "the rest": 12}, "shares_of_the_highest_filled_state_percent": {"S 3p": 96, "Ac 5f": 1, "Ac 6d": 1, "the rest": 2}, "shares_of_the_lowest_empty_state_percent": {"Sn 5s": 38, "S 3p": 36, "Ac 6d": 11, "Ac 5f": 3, "the rest": 12}}, "structure": {"cell": {"a": 6.738, "b": 7.315, "c": 11.829, "beta": 124.62}, "sites": [["Mg", "2a", 0, 0, 0], ["Ac", "4e", 0.2207, 0.0918, 0.7508], ["Sn", "2d", 0.5, 0, 0.5], ["S", "4e", 0.1389, 0.1864, 0.4499], ["S", "4e", 0.2645, 0.6932, 0.4508], ["S", "4e", 0.3532, 0.018, 0.2503]], "relaxed_in": "r²SCAN", "starting_structure": "a calculated one from the Alexandria database"}, "ground_state": {"method": "r²SCAN", "program": "our DFT code", "energy_above_hull_meV_per_atom": 10, "magnetic_order": "none"}, "notes_on_the_results": {"notes": ["Part of Ac 6d lies far down, among the s bands, which pull its lower mark down to −11.7 eV, and can pull its centre too, which comes out at −3.78 eV, so neither is given as a value.", "Part of Sn 5p lies far down, among the s bands, which pull its lower mark down to −12.4 eV, and can pull its centre too, which comes out at −5.93 eV, so neither is given as a value."]}, "run_times": {"this_property": ["Our DFT code, r²SCAN single point with density of states (20 atoms, 48 k-points, 432-point k-mesh for the density of states): 98 s on 16 vCPUs (Intel Xeon)."]}}